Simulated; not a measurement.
{"formula": "RbTlCuCl4", "space_group": "P2_1/m", "property": "refractive index and optical absorption", "method": {"name": "r²SCAN+rVV10 by independent particles, moved to HSE06's gap, without excitons, local fields, phonons or spin–orbit coupling", "program": "dft", "known_error": "We have no test on magnets, and in our tests on 54 other crystals with direct gaps over 1.2 eV, it missed the refractive index measured below the gap by 3% on average."}, "notes": ["The onsets share the error of HSE06's gap. In our tests on 44 magnetic insulators of 3d metals, HSE06 missed the measured gap, mostly an edge of absorption, by 0.7 eV on average, and was usually too wide.", "The remaining notes are on the crystal's structure and ground state.", "r²SCAN binds monovalent Cu in halides too weakly against divalent Cu and the metal, by 0.3 to 0.5 eV for each Cu atom in our tests against measurement. So it makes the real CuCl, CuBr and CuI unstable, and halides with less Cu too stable.", "Without a U, the gap in r²SCAN+rVV10 of a compound with moments on an open d shell can be several times too narrow.", "r²SCAN+rVV10 can choose the wrong magnetic order, or give one to a crystal that really has none."], "caution": "Some of these results are doubtful; see the notes after them.", "structure": {"cell": {"a": 6.506, "b": 7.146, "c": 9.155, "beta": 111.67}, "sites": [["Rb", "2e", 0.2037, 0.25, 0.0502], ["Tl", "2e", 0.2841, 0.25, 0.574], ["Cu", "2e", 0.7804, 0.25, 0.2113], ["Cl", "2e", 0.6208, 0.25, 0.3858], ["Cl", "2e", 0.6541, 0.25, 0.9488], ["Cl", "4f", 0.0106, 0.011, 0.7266]], "relaxed_in": "r²SCAN+rVV10", "starting_structure": "a calculated one from the Alexandria database"}, "values": {"refractive_index_at_long_wavelengths": 1.89, "electronic_permittivity": 3.58, "refractive_index_at_589_nm": 2.24, "refractive_index_at_589_nm_by_polarisation": {"perpendicular to the bc plane": 1.92, "along c": 2.24, "along b": 2.51}, "birefringence_at_long_wavelengths": 0.173, "birefringence_at_589_nm": 0.584, "abbe_number": null, "onset_of_direct_absorption_at_1_per_μm_eV": 2.21, "onset_above_band_gap_eV": 0.07, "onset_of_direct_absorption_at_10_per_μm_eV": 2.21, "direct_absorption_at_589_nm_per_μm": 0, "efficiency_of_an_ideal_solar_cell_0.5_μm_thick_by_direct_absorption_percent": 17.7}, "ground_state": {"method": "r²SCAN+rVV10", "program": "dft", "energy_above_hull_meV_per_atom": 63, "magnetic_order": "antiferromagnetic", "kind_of_order_is_decided_in_this_method": false}, "notes_on_the_results": {"notes": ["Every transition is moved up by 1.77 eV, which makes the least direct gap 2.21 eV, as in HSE06. The band gap in HSE06 is 2.14 eV, and without phonons nothing is absorbed between the two.", "The transition across r²SCAN+rVV10's least direct gap is weak: its Kane energy 2|p|²/m is 0.07 eV, as a mean over polarisations. That is summed over the 2 transitions within about 0.03 eV of the lowest. No transition at that point up to 3.0 eV higher has a mean Kane energy of 1 eV. But absorption is strong just above that gap, so the transition across the least direct gap doesn't describe the edge.", "Some polarisation reaches 1 per μm at 2.21 eV, and at 2.50 eV all of them do, a spread of 0.29 eV. The first polarisation lies along b and the last along a, 90° apart.", "Up to 9 eV, the mean ε₂, smoothed by 0.1 eV, has peaks of 2.0 at 2.7 eV, 1.4 at 3.8 eV, 0.81 at 5.3 eV and 3.8 at 8.1 eV.", "The mean index rises by 0.2178 from 656 to 486 nm, for an Abbe number of 5.7, which doesn't count, since the crystal absorbs at or near those wavelengths.", "Sunlight (AM1.5G) offers 11.7 mA/cm² above the band gap of 2.14 eV, of which a film 500 nm thick on a mirror, with no reflection at its front, absorbs 10.4 by direct transitions. With only the radiative loss of a perfect absorber with that gap, a film's efficiency would be 17.7%. That is as uncertain as the absorption near the edge.", "The shift exceeds the gap that it corrects, so the strength of the absorption near the edge is uncertain. Where that absorption is strong, the index is uncertain too, even at long wavelengths. In a magnet one shift for all transitions is crude, and those within an ion's own shell, which colour many such crystals, are missing. If p, d or f levels of Tl form a band edge, spin–orbit coupling mixes them, which can brighten a weak or forbidden transition, though not one that parity forbids, and can shrink the spread between polarisations.", "The remaining notes are on the crystal's structure and ground state.", "The magnetic order is undecided, since the lowest states are too close to rank with confidence.", "The gap depends on the order: in r²SCAN+rVV10 and on the same k-points, another state, with a net moment of 1.0 μB per formula unit, has a gap that is 0.09 eV narrower.", "The ground state's band edges weren't searched for again with spin–orbit coupling, so its gap with that may be too wide."]}, "run_times": {"this_property": ["HSE06 single point with band energies (28 atoms, 12 k-points, bands at 7 k-points, spin-polarised): 1.9 min on 32 vCPUs (Intel Xeon).", "r²SCAN+rVV10 single point with independent-particle optics (28 atoms, 48 k-points, 24-point k-mesh for the optics, 278 bands, k·p interpolation between the k-points, spin-polarised): 3.6 min on 16 vCPUs (Intel Xeon).", "r²SCAN+rVV10 single point with independent-particle optics (28 atoms, 48 k-points, 1 k-point for the optics, 36 empty bands, spin-polarised): 84 s on 16 vCPUs (Intel Xeon).", "Together these used 2.3 vCPU-hours."]}}